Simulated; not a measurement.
{"formula": "Sr2Au3Zn2", "space_group": "Cmcm", "property": "plasma frequency and Fermi velocity", "method": {"name": "r²SCAN", "program": "The DFT code and BoltzTraP2 26.3.1", "known_error": "In our tests on 28 metals, its plasma frequencies missed the measured ones by 13% in the median and were mostly too high, most of all in the magnets Fe and FeSn, at 1.7 and 2.6 times the measured."}, "notes": ["BoltzTraP2 interpolated the bands from 846 irreducible k-points. The sums over the Fermi surface are at 300 K, without spin–orbit coupling. The plasma frequency is Drude's, unscreened. All electrons are taken to have one mean free path λ, which isn't calculated. Correlations that make electrons heavier are left out."], "values": {"plasma_frequency_eV": 3.84, "rms_fermi_velocity_1e5_m_per_s": 5.86, "resistivity_times_mean_free_path_1e-16_ohm_m2": 20.7, "lowest_plasma_frequency_eV": 3.78, "highest_plasma_frequency_eV": 3.93, "resistivity_times_mean_free_path_along_best_axis_1e-16_ohm_m2": 19.7, "resistivity_times_mean_free_path_along_worst_axis_1e-16_ohm_m2": 21.3}, "structure": {"cell": {"a": 4.346, "b": 19.672, "c": 7.586}, "sites": [["Sr", "4c", 0, 0.0578, 0.25], ["Sr", "4c", 0, 0.8422, 0.25], ["Au", "4c", 0, 0.2238, 0.25], ["Au", "8f", 0, 0.4337, 0.0589], ["Zn", "8f", 0, 0.3071, 0.5614]], "relaxed_in": "r²SCAN", "starting_structure": "a calculated one from the Alexandria database"}, "ground_state": {"method": "r²SCAN", "program": "dft", "energy_above_hull_meV_per_atom": 2, "magnetic_order": "none"}, "notes_on_the_results": {"notes": ["The plasma frequency is 3.93 eV along a, 3.80 along c and 3.78 along b, with a root mean square of 3.84. On their own k-mesh, these sums have 0.38 states per eV and atom at the Fermi level.", "The resistivity times λ is 19.7 × 10⁻¹⁶ Ω m² along a, 21.2 along b and 21.3 along c, with a harmonic mean of 20.7."]}, "run_times": {"this_property": ["r²SCAN single point with band energies, 7 runs (14 atoms, 162 k-points): from 16 s (bands at 51 k-points) to 46 s (bands at 846 k-points) on 16 vCPUs (AMD EPYC), summing to 3.8 min.", "BoltzTraP2, band interpolation and Boltzmann transport, 4 runs (14 atoms): from 3 s (7 bands, 51 irreducible k-points) to 7 s (8 bands, 846 irreducible k-points) on 4 vCPUs (AMD EPYC), summing to 19 s.", "Together these used 61 vCPU-minutes."]}}